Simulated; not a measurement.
{"formula": "BaHCl", "space_group": "P4/nmm", "property": "phonon spectrum", "method": {"name": "harmonic phonons by finite displacements in r²SCAN", "program": "The DFT code for the forces and phonopy 4.13 for the interpolation, with our own scripts for the force constants and sums", "known_error": "In our tests of r²SCAN on insulators without moments, the highest optical frequency at Γ, without any longitudinal shift, was typically 1.3% from the measured one (91 crystals) and the entropy at 298 K 1.2% (62), with nine in ten within about 6 and 4%, but one soft polar mode was 30% too low."}, "notes": ["The force constants are from frozen waves at 15 distinct wavevectors, on a superlattice that is at least 22 Å across.", "The LO–TO splitting is from Born charges and ε∞ found by perturbation theory with r²SCAN.", "The optical frequencies at Γ are without the shift of the longitudinal modes.", "The sums over the modes are given whether or not the crystal survives to each temperature, and leave out anharmonicity and thermal expansion.", "An instability between the calculated wavevectors could be missed, as could a weak one to a uniform strain.", "The Debye temperature is that of a Debye spectrum with the same mean frequency, and can lie far from the usual one, which rests on the sound waves.", "The dispersion's lines are in the reciprocal axes of the conventional cell, and run from Γ up to the wave that doubles the primitive cell. A point with * is interpolated, which is least sure for the lowest branches, and can make a real mode imaginary. At ζ = 0 the longitudinal modes have their shift for that direction.", "The remaining notes are on the crystal's structure and ground state.", "The gap in r²SCAN is typically 20 to 30% too narrow, by our tests."], "structure": {"origin_choice": 2, "cell": {"a": 4.401, "c": 7.233}, "sites": [["Ba", "2c", 0.25, 0.25, 0.2075], ["H", "2a", 0.75, 0.25, 0], ["Cl", "2c", 0.25, 0.25, 0.654]], "relaxed_in": "r²SCAN", "starting_structure": "a measured one from the Crystallography Open Database"}, "values": {"has_imaginary_modes": false, "highest_frequency_cm-1": 996, "optical_frequencies_at_gamma_cm-1": [78, 78, 110, 126, 126, 128, 143, 143, 156, 723, 723, 772, 795, 795, 895], "highest_longitudinal_frequency_at_gamma_cm-1": 996, "frequencies_at_zone_boundary_cm-1": {"Z": [37, 37, 68, 68, 70, 77, 125, 125, 143, 143, 153, 192, 722, 722, 773, 794, 794, 996], "R": [59, 59, 74, 74, 116, 116, 127, 127, 132, 132, 160, 160, 759, 759, 783, 783, 838, 838], "A": [69, 69, 92, 92, 106, 106, 126, 126, 140, 140, 148, 148, 719, 719, 761, 761, 883, 883], "X": [73, 73, 79, 79, 116, 116, 124, 124, 128, 128, 158, 158, 760, 760, 783, 783, 846, 846], "M": [79, 79, 85, 85, 114, 114, 120, 120, 137, 137, 150, 150, 719, 719, 761, 761, 900, 900]}, "dispersion_cm-1": {"(ζ, 0, 0)": {"ζ = 0": [0, 0, 0, 78, 78, 110, 126, 128, 143, 143, 156, 165, 723, 772, 795, 795, 870, 895], "ζ = 1/8*": [21, 22, 37, 78, 86, 108, 126, 126, 141, 144, 152, 167, 726, 772, 793, 796, 867, 886], "ζ = 1/4": [42, 43, 71, 79, 102, 103, 124, 126, 137, 142, 146, 167, 734, 771, 785, 799, 861, 865], "ζ = 3/8*": [60, 62, 79, 91, 100, 116, 123, 126, 132, 132, 150, 165, 746, 773, 774, 795, 847, 854], "ζ = 1/2": [73, 73, 79, 79, 116, 116, 124, 124, 128, 128, 158, 158, 760, 760, 783, 783, 846, 846]}, "(ζ, ζ, 0)": {"ζ = 0": [0, 0, 0, 78, 78, 110, 126, 128, 143, 143, 156, 165, 723, 772, 795, 795, 870, 895], "ζ = 1/8*": [29, 31, 51, 85, 88, 106, 124, 125, 143, 144, 148, 167, 722, 771, 786, 801, 872, 879], "ζ = 1/4": [56, 58, 87, 98, 99, 101, 118, 123, 135, 140, 146, 164, 720, 761, 767, 801, 861, 885], "ζ = 3/8*": [73, 78, 83, 92, 110, 112, 118, 121, 133, 138, 149, 155, 719, 732, 763, 773, 884, 896], "ζ = 1/2": [79, 79, 85, 85, 114, 114, 120, 120, 137, 137, 150, 150, 719, 719, 761, 761, 900, 900]}, "(0, 0, ζ)": {"ζ = 0": [0, 0, 0, 78, 78, 110, 126, 126, 143, 143, 156, 185, 723, 723, 772, 795, 795, 996], "ζ = 1/8*": [13, 13, 20, 77, 77, 107, 125, 125, 143, 143, 156, 186, 722, 722, 772, 795, 795, 996], "ζ = 1/4*": [25, 25, 39, 74, 74, 99, 125, 125, 143, 143, 155, 188, 722, 722, 773, 795, 795, 996], "ζ = 3/8*": [34, 34, 57, 70, 70, 88, 125, 125, 143, 143, 153, 191, 722, 722, 773, 794, 794, 996], "ζ = 1/2": [37, 37, 68, 68, 70, 77, 125, 125, 143, 143, 153, 192, 722, 722, 773, 794, 794, 996]}}, "density_of_states": {"bin_width_cm-1": 50, "percent_of_modes": [3, 22, 32, 10, 0, 0, 0, 0, 0, 0, 0, 0, 0, 0, 7, 14, 4, 7, 1, 0]}, "mean_frequency_cm-1": 339, "mean_frequency_by_element_cm-1": {"Ba": 90, "H": 794, "Cl": 133}, "debye_temperature_of_the_mean_frequency_K": 650, "widest_gap_cm-1": 526, "branch_groups": [{"branches": 12, "range_cm-1": [0, 192], "kinetic_energy_percent": {"Ba": 50, "Cl": 50}}, {"branches": 6, "range_cm-1": [718, 996], "kinetic_energy_percent": {"H": 100}}], "zero_point_energy_meV_per_atom": 63.0, "vibrational_free_energy_meV_per_atom": {"50 K": 62, "100 K": 58, "200 K": 40, "298 K": 14, "600 K": -103, "1000 K": -312}, "vibrational_entropy_J_per_K_mol_atoms": {"50 K": 4.2, "100 K": 11.8, "200 K": 22.2, "298 K": 29.3, "600 K": 44.0, "1000 K": 56.0}, "isochoric_heat_capacity_J_per_K_mol_atoms": {"50 K": 7.9, "100 K": 13.4, "200 K": 16.6, "298 K": 19.0, "600 K": 22.7, "1000 K": 24.0}, "isochoric_specific_heat_at_298_K_J_per_g_K": 0.328, "mean_on_site_force_constant_N_per_m": {"Ba": 80, "H": 38, "Cl": 40}, "rms_displacement_along_one_axis_at_298_K_Å": {"Ba": 0.104, "H": 0.167, "Cl": 0.127}, "rms_displacement_along_one_axis_at_0_K_Å": {"Ba": 0.04, "H": 0.147, "Cl": 0.062}, "rms_displacement_by_axis_at_298_K_Å": {"Ba": {"c": 0.113, "perpendicular to c": 0.099}, "H": {"c": 0.167, "perpendicular to c": 0.167}, "Cl": {"c": 0.131, "perpendicular to c": 0.125}}}, "ground_state": {"method": "r²SCAN", "program": "dft", "energy_above_hull_meV_per_atom": 0, "magnetic_order": "none"}, "notes_on_the_results": {"notes": ["The zone's boundary is listed only where a wave doubles the cell. The softest mode there has 89% of its kinetic energy on Ba and 10% on Cl, and moves the atoms mostly perpendicular to c."]}, "run_times": {"this_property": ["r²SCAN single point, 38 runs: from 7 s (6 atoms, 64 k-points) to 27 s (24 atoms, 16 k-points) on 4 vCPUs (AMD EPYC), summing to 11 min.", "r²SCAN single point, 21 runs (48 atoms, 8 k-points): 9 to 17 s each on 16 vCPUs (AMD EPYC), summing to 4.9 min.", "r²SCAN DFPT permittivity and Born charges with their ground state (6 atoms, 64 k-points, further k-points of its own for the field's response): 10 s on 4 vCPUs (AMD EPYC).", "phonopy, phonon spectrum and thermal properties from given force constants (6 atoms): 1 s on 4 vCPUs (Intel Xeon).", "phonopy, phonon density of states from given force constants (6 atoms): 2 s on 4 vCPUs (Intel Xeon).", "phonopy, phonon dispersion from given force constants (6 atoms): 1 s on 4 vCPUs (Intel Xeon).", "Together these used 2.0 vCPU-hours."]}}